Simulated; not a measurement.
{"formula": "LiScO2", "space_group": "I4_1/amd", "property": "Seebeck coefficient against doping and temperature", "of": {"carriers": "holes"}, "method": {"name": "Boltzmann equation at a constant relaxation time, on HSE06's bands with spin–orbit coupling, as our own script fitted them to its levels and r²SCAN's", "program": "The DFT code and BoltzTraP2 26.3.1", "known_error": "In our only tests with gaps over 1 eV in r²SCAN, on three oxides and TiCoSb, whose gaps reach 2.2 eV, it fell short of all 14 measured coefficients, typically by a third."}, "notes": ["BoltzTraP2 interpolated the bands from 189 k-points that symmetry leaves distinct, and misses further points near the edges by about 1 meV.", "Each mass is that of one parabolic band with as many holes and the same conductivity or Seebeck coefficient.", "The values without an axis are for grains of all orientations side by side.", "While one sign of carrier conducts, the coefficient depends on how the relaxation time changes with energy, and not on its length. The second set of values has scattering in proportion to the density of states, which in doped crystals missed measurements by more, nearly always falling short, and sometimes had the wrong sign.", "Doping only moves the Fermi level in the static crystal's bands, which is crude at 10²¹ per cm³. Phonon drag and polarons are left out, and whether the crystal can be so doped or so heated isn't calculated.", "The remaining notes are on the crystal's structure and ground state.", "The gap in r²SCAN is typically 20 to 30% too narrow, by our tests."], "caution": "Some of these results are doubtful; see the notes after them.", "structure": {"origin_choice": 2, "cell": {"a": 4.18, "c": 9.277}, "sites": [["Li", "4a", 0, 0.75, 0.125], ["Sc", "4b", 0, 0.25, 0.375], ["O", "8e", 0, 0.25, 0.1461]], "relaxed_in": "r²SCAN", "starting_structure": "a calculated one from the Materials Project"}, "values": {"net_doping_per_cm3": [1e+18, 1e+19, 1e+20, 1e+21], "seebeck_coefficient_microvolt_per_K": {"300 K": [710, 512, 317, 144], "600 K": [810, 612, 414, 224], "900 K": [861, 663, 465, 270]}, "seebeck_coefficient_with_scattering_by_density_of_states_microvolt_per_K": {"300 K": [634, 436, 245, 96], "600 K": [744, 546, 349, 167], "900 K": [802, 603, 406, 214]}, "seebeck_coefficient_by_axis_microvolt_per_K": {"a": {"300 K": [711, 513, 318, 147], "600 K": [810, 612, 415, 224], "900 K": [860, 662, 464, 269]}, "c": {"300 K": [704, 506, 310, 131], "600 K": [806, 608, 411, 224], "900 K": [869, 670, 473, 280]}}, "conductivity_over_relaxation_time_1e18_per_ohm_m_s": {"300 K": [0.018, 0.18, 1.8, 17], "600 K": [0.016, 0.16, 1.6, 16], "900 K": [0.015, 0.15, 1.5, 14]}, "conductivity_over_relaxation_time_by_axis_1e18_per_ohm_m_s": {"a": {"300 K": [0.023, 0.23, 2.3, 22], "600 K": [0.021, 0.21, 2.1, 20], "900 K": [0.019, 0.19, 1.9, 18]}, "c": {"300 K": [0.0086, 0.086, 0.85, 7.7], "600 K": [0.0072, 0.072, 0.72, 6.8], "900 K": [0.0066, 0.066, 0.65, 6.4]}}, "fermi_level_below_the_valence_band_top_eV": {"300 K": [-0.14, -0.08, -0.02, 0.06], "600 K": [-0.35, -0.23, -0.11, 0.02], "900 K": [-0.59, -0.41, -0.23, -0.04]}, "conductivity_mass_in_electron_masses": {"300 K": [1.5, 1.5, 1.5, 1.6], "600 K": [1.7, 1.7, 1.7, 1.8], "900 K": [1.9, 1.9, 1.9, 2.0]}, "seebeck_mass_in_electron_masses": {"300 K": [5.3, 5.4, 5.4, 5.8], "600 K": [5.8, 5.8, 5.8, 5.9], "900 K": [5.8, 5.8, 5.8, 5.8]}, "highest_power_factor_over_relaxation_time_1e10_W_per_m_K2_s": {"300 K": 36, "600 K": 79, "900 K": 100}, "doping_at_that_power_factor_per_cm3": {"300 K": 1e+21, "600 K": 1e+21, "900 K": 1e+21}, "seebeck_coefficient_at_that_power_factor_microvolt_per_K": {"300 K": 144, "600 K": 224, "900 K": 270}, "gap_of_these_bands_eV": 5.75}, "ground_state": {"method": "r²SCAN", "program": "dft", "energy_above_hull_meV_per_atom": 0, "magnetic_order": "none"}, "notes_on_the_results": {"notes": ["The bands are r²SCAN's, corrected by a fit to HSE06's own levels at 60 k-points. Near the edges the fit misses a point that is left out of it by about 5 meV, on average.", "The bands have a gap of 5.75 eV, against a gap of 4.52 eV in r²SCAN with spin–orbit coupling.", "Within 0.3 eV of their top, the valence bands have maxima at the zone-boundary point k = (0.5, 0.5, 0) (2 valleys, shared by 2 bands), at Γ (one valley, shared by 2 bands, 0.02 eV lower) and at Γ (one valley, 0.07 eV lower). Here k is in the reciprocal axes of the conventional cell. Valleys with a barrier of under 15 meV between them count as one.", "The highest power factor is sought among the dopings of 10¹⁷ to 10²¹ per cm³ that give the coefficient the carriers' own sign, and leave the Fermi level within 0.5 eV of the gap. At 300, 600 and 900 K it is still rising at one of those limits.", "The remaining notes are on the crystal's structure and ground state.", "Learned potentials relaxed some other structures of this formula and put them higher, and DFT didn't calculate them, so one may still be lower."]}, "run_times": {"this_property": ["r²SCAN+SOC single point with band energies, 2 runs (8 atoms, 128 k-points): 8 s (bands at 60 k-points) and 10 s (bands at 139 k-points) on 16 vCPUs (AMD EPYC).", "r²SCAN+SOC single point with band energies, 2 runs (8 atoms, 128 k-points): 8 s (bands at 12 k-points) and 11 s (bands at 29 k-points) on 4 vCPUs (AMD EPYC).", "Gaussian-process model of a hybrid's correction to the bands, 3 runs: 1 s each on 4 vCPUs (Intel Xeon), summing to 3 s.", "HSE06+SOC single point with band energies, 2 runs (8 atoms, 75 k-points, light settings): 27 s (bands at 28 k-points) and 29 s (bands at 20 k-points) on 16 vCPUs (AMD EPYC).", "BoltzTraP2, band interpolation and Boltzmann transport (8 atoms, 10 bands, 189 irreducible k-points): 10 s on 4 vCPUs (Intel Xeon).", "BoltzTraP2, band interpolation and search for valleys (8 atoms, 10 bands, 189 irreducible k-points): 3 s on 4 vCPUs (Intel Xeon).", "Together these used 22 vCPU-minutes."]}}